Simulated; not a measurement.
{"formula": "NaCuTiS3", "space_group": "Pnma", "property": "point defect", "of": {"defect": "Cu on Ti's site"}, "method": {"name": "HSE06 supercell at one k-point, with the atoms held where r²SCAN left them after a search in PBEsol, and corrected for its size", "program": "VASP 6.6.1, with our DFT code for the band gap and the permittivities, and pydefect 0.10.1 for the correction"}, "notes": ["Charges from +1 to −3 were calculated, in a supercell of 72 atoms whose images lie 9.6 Å apart. There, at one mean-value k-point, away from Γ, VASP relaxed 15 defect structures with PBEsol, and then, with r²SCAN, the best at each charge that the defect held. A relaxation stops, often at its first step in the second functional, once it is predicted to gain under 4 meV more in the first or 8 meV in the second, and that gain is counted. One that runs out of steps may have up to 50 meV left. The size correction (after Kumagai and Oba) uses a static permittivity of 10 to 74 by axis, from our DFT code's perturbation theory with r²SCAN. That functional gives this crystal a direct gap of only 0.29 eV, so the permittivity is a rough one, from a coarse k-mesh that avoids the points of high symmetry.", "VASP then ran HSE06 on five of the defect's structures and on the perfect cell, with the atoms held. Those are the states that were stable in r²SCAN or might become so, with any other spin that lay lowest in PBEsol but that neither of the two could hold, and the hybrid hasn't tested any other charge. The valence-band top is the perfect cell's highest level, moved by r²SCAN's step from its k-point to the true top, and the gap of 1.0 eV is HSE06's by our DFT code.", "The remaining notes are on the crystal's structure and ground state.", "r²SCAN puts Cu's and Ag's filled d levels too high, so such a compound's gap is typically 0.6 to 1.1 eV too narrow, and can close."], "caution": "Some of these results are doubtful; see the notes after them.", "structure": {"cell": {"a": 12.886, "b": 3.572, "c": 9.587}, "sites": [["Na", "4c", 0.234, 0.25, 0.0421], ["Cu", "4c", 0.4885, 0.25, 0.5947], ["Ti", "4c", 0.0116, 0.25, 0.3258], ["S", "4c", 0.0948, 0.25, 0.5653], ["S", "4c", 0.3665, 0.25, 0.761], ["S", "4c", 0.401, 0.25, 0.3728]], "relaxed_in": "r²SCAN", "starting_structure": "a calculated one from the Materials Project"}, "values": {}, "ground_state": {"method": "r²SCAN", "program": "our DFT code", "energy_above_hull_meV_per_atom": 0, "magnetic_order": "none"}, "notes_on_the_results": {"notes": ["Its levels in HSE06 aren't settled, since not every run finished soundly.", "Counting from the valence-band top, the study from r²SCAN's energies, in the same gap, has (+1/0) at 0.23 eV; (0/−1) at 0.34 eV; (−1/−2) at 0.67 eV.", "These further numbers aren't settled. By HSE06's own states, at 0, −1, −2 and −3, (0/−1) lies 0.05 eV above the valence-band top, and (−1/−2) lies 0.27 eV below the conduction-band bottom."], "on_the_method": {"known_error": "This sort of defect wasn't checked systematically, but donors' levels deeper than 0.1 eV were 0.3 eV from measured ones on average, and anion vacancies' 0.5 eV."}}, "run_times": {"this_property": ["Our DFT code, r²SCAN single point (24 atoms, 20 k-points): 12 s on 4 vCPUs (AMD EPYC).", "Our DFT code, HSE06 single point with band energies, 2 runs (24 atoms, 48 k-points): 2.6 min (bands at 1 k-point) and 3.3 min (bands at 5 k-points) on 32 vCPUs (AMD EPYC).", "Our DFT code, HSE06 single point (24 atoms, 48 k-points): 2.5 min on 32 vCPUs (AMD EPYC).", "Our DFT code, r²SCAN single point with band energies (24 atoms, 48 k-points, bands at 4 k-points): 13 s on 4 vCPUs (AMD EPYC).", "Our DFT code, r²SCAN DFPT permittivity and Born charges with their ground state (24 atoms, 24 k-points): 6.5 min on 16 vCPUs (AMD EPYC).", "Our DFT code, r²SCAN DFPT Γ-point phonons with their ground state (24 atoms, 24 k-points): 51 min on 16 vCPUs (AMD EPYC).", "pydefect, finite-size charge corrections, 21 runs: 2 to 4 s each on 4 vCPUs, summing to 64 s.", "Its runs, timed or not, include those on the perfect crystal, and the semilocal search for the defect's structures."]}}